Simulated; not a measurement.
{"formula": "ScHf5Si4", "space_group": "P4/m", "property": "electric field gradients and quadrupole couplings", "method": {"name": "r²SCAN", "program": "dft", "known_error": "In our tests on 74 crystals, none a known magnet or with a U, 83 quadrupole couplings lay typically 10% from the measured ones, but small ones can be far off, and in four salts with nearly degenerate d orbitals Fe's Mössbauer splittings were mostly 1.6 to 3 times too large."}, "notes": ["The gradients are for atoms at rest. Vzz is the tensor's principal value of largest size. A coupling is the size of eQVzz/h, for the isotope's tabulated quadrupole moment Q (Stone, IAEA, INDC(NDS)-0833, 2021). A site's number counts its element's sites in the structure's order.", "Spin–orbit coupling is left out, which can move the gradients at and beside Hf. In our tests it moved some heavy elements' by next to nothing, and Bi's in Bi₂Se₃ by over half.", "The gradients are those of the magnetic state, whose order, uneven filling of the orbitals or slight distortion can give a site a gradient or an asymmetry that the structure's symmetry forbids. Where it makes a site's atoms differ, the largest is given. An NQR line leaves out the hyperfine field of that order, which would split it."], "caution": "Some of these results are doubtful; see the notes after them.", "values": {"sites": {"Sc": {"Vzz_1e21_V_per_m2": 0.23, "asymmetry": 0.0, "Vzz_axis": "along c", "isotope": "45Sc", "quadrupole_coupling_size_MHz": 1.23, "highest_NQR_line_MHz": 0.263}, "Hf1": {"Vzz_1e21_V_per_m2": 1.11, "asymmetry": 0.0, "isotope": "177Hf", "quadrupole_coupling_size_MHz": 90.8, "highest_NQR_line_MHz": 19.5}, "Hf2": {"Vzz_1e21_V_per_m2": 4.97, "asymmetry": 0.06, "isotope": "177Hf", "quadrupole_coupling_size_MHz": 405, "highest_NQR_line_MHz": 86.8}, "Si": {"Vzz_1e21_V_per_m2": 2.05, "asymmetry": 0.03}}}, "structure": {"cell": {"a": 7.01, "c": 3.679}, "sites": [["Sc", "1a", 0, 0, 0], ["Hf", "1c", 0.5, 0.5, 0], ["Hf", "4k", 0.1753, 0.3313, 0.5], ["Si", "4j", 0.1237, 0.624, 0]], "relaxed_in": "r²SCAN", "starting_structure": "a calculated one from the Materials Project"}, "ground_state": {"method": "r²SCAN", "program": "dft", "energy_above_hull_meV_per_atom": 26, "magnetic_order": "ferromagnetic"}, "notes_on_the_results": {"notes": ["At Sc, a coarser mesh of k-points changes the gradient by 6%.", "At Hf1, Hf2 and Si, a coarser mesh of k-points may change the gradient by up to a quarter, or by 0.04 × 10²¹ V/m² where it is small.", "The remaining notes are on the crystal's structure and ground state.", "DFT often gives a metal weak moments that the real one lacks, so this one's may not be real."]}, "run_times": {"this_property": ["r²SCAN single point with electric field gradients, 2 runs (10 atoms, spin-polarised): 63 s (1,078 k-points) and 99 s (2,160 k-points) on 16 vCPUs (AMD EPYC)."]}}